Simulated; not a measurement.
{"formula": "AgInF4", "space_group": "C2/c", "property": "effective masses", "method": {"name": "r²SCAN without spin–orbit coupling or phonons, as the bare bands' conductivity masses, averaged over each edge's carriers at 300 K", "program": "The DFT code and BoltzTraP2 26.3.1"}, "notes": ["A carrier's mass is the harmonic mean over directions.", "The distance to the next band is the least at one k-point, among the states within 0.1 eV of the edge.", "Spin–orbit coupling on its heavy atoms can change the masses markedly.", "Coordinates of k are in the reciprocal axes of the conventional cell.", "The remaining notes are on the crystal's structure and ground state.", "r²SCAN puts Cu's and Ag's filled d levels too high, so such a compound's gap is typically 1 to 2 eV too narrow, and can close."], "caution": "Some of these results are doubtful; see the notes after them.", "values": {"electron_mass_mₑ": 0.47, "electron_masses_by_direction_mₑ": {"at 19° from a": 0.45, "along b": 0.47, "at 19° from the normal to the ab plane": 0.49}, "electron_density_of_states_mass_mₑ": 0.47, "effective_density_of_conduction_states_at_300_K_per_cm3": 8e+18, "conduction_bottom_at": "Γ", "distance_to_the_next_conduction_band_eV": 4.15, "hole_mass_mₑ": 16, "hole_masses_by_direction_mₑ": {"at 10° from the normal to the bc plane": 6.9, "along b": 42, "at 10° from c": 44}, "hole_density_of_states_mass_mₑ": 22, "effective_density_of_valence_states_at_300_K_per_cm3": 2.5e+21, "valence_top_at": "near k = (0.3, 1, −0.22)", "distance_to_the_next_valence_band_eV": 0.0}, "structure": {"cell": {"a": 7.589, "b": 11.03, "c": 5.381, "beta": 129.71}, "sites": [["Ag", "4e", 0, 0.1393, 0.25], ["In", "4e", 0, 0.6005, 0.25], ["F", "8f", 0.1826, 0.2811, 0.7076], ["F", "8f", 0.2015, 0.4648, 0.236]], "relaxed_in": "r²SCAN", "starting_structure": "a calculated one, made by putting other elements into a structure from the Materials Project or the Crystallography Open Database and relaxing it with the learned potential PET-OMat"}, "ground_state": {"method": "r²SCAN", "program": "dft", "energy_above_hull_meV_per_atom": 45, "magnetic_order": "none"}, "notes_on_the_results": {"notes": ["The gap of these bands, 1.46 eV, is well under HSE06's with spin–orbit coupling, 2.88, so their edges may be other states than the real ones, or have other shapes.", "The remaining notes are on the crystal's structure and ground state.", "Another structure of this formula, one from OQMD in space group P2_1/c, lies 26 meV per atom below the crystal."], "on_the_method": {"known_error": "We have no test on bands as narrow as its holes', whose masses depend strongly on the functional, and whose real carriers often hop as small polarons."}}, "run_times": {"this_property": ["r²SCAN single point with band energies, 2 runs (12 atoms, 48 k-points): 8 s (bands at 1 k-point) and 13 s (bands at 97 k-points) on 4 vCPUs (AMD EPYC).", "r²SCAN single point with band energies, 4 runs (12 atoms, 48 k-points): from 8 s (bands at 132 k-points) to 14 s (bands at 300 k-points) on 16 vCPUs (AMD EPYC), summing to 46 s.", "BoltzTraP2, band interpolation and Boltzmann transport (12 atoms, 6 bands, 489 irreducible k-points): 8 s on 4 vCPUs (Intel Xeon).", "Together these used 14 vCPU-minutes."]}}